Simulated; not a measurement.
{"material": "amorphous Hf₀.₇Ta₀.₃O₂.₁₅ on monolayer MoS₂", "family": "amorphous insulators on monolayer channels", "design": {"channel": "MoS2", "host": "Hf", "guest": "Ta", "share": 0.3, "nitrogen": 0}, "what": "one periodic stack of amorphous Hf₀.₇Ta₀.₃O₂.₁₅ and monolayer MoS₂, with two interfaces", "formula": "Hf24Mo12Ta10H8O77S24", "method": "A stack is periodic, with one perfect trigonal prismatic sheet of 12 formula units between the two faces of a film of the insulator. The film was melted and quenched alone by the learned potential PET-MAD, with every mass set to 25 u, and four hydrogens on each face, which extra anions balance (two H₂O in an oxide). Restraints kept it within 21 Å, the anions apart, and each hydrogen on an anion near its face. That potential, with D3's dispersion, laid the sheet on the film and set the stack's height. Then r²SCAN+rVV10 relaxed its atoms for up to about eight steps at Γ, and r²SCAN at one other k-point lined up the sheet and the film's middle by the potentials at their atoms. The insulator's edges are medians over 6 cells of the glass alone, which PET-MAD quenched and r²SCAN relaxed. They are from PBE0 with 1/ε∞ of exact exchange, in one snapshot of PET-MAD's zero-point and 300 K vibrations. The sheet is cut from the 2H crystal, as r²SCAN+rVV10 relaxes that. Its edges are the free sheet's in HSE06, each moved as spin–orbit coupling moves r²SCAN's. The code is our DFT code, but for the crystal, the spin–orbit shifts and the glass's ε∞, which are VASP's.", "check_against_measurements": {"summary": "This method failed its check, against 20 barriers for holes by photoemission on MoS₂ and WS₂ of one or more layers. A change of insulator was 1.31 eV off (root mean square), where 0.5 was allowed and predicting no change gives 1.28. The values were 1.0 eV off, and the worst, one each of TiO₂ and ZnO, 2.5 eV. Three changes of channel on silica were 0.95 eV off, against 0.57. Six conduction edges by internal photoemission were from 0.4 eV too low to 1.4 eV too high. These figures are from before hydrogen was tethered to the anions in the melt. The channel's gap, which the barrier for electrons subtracts, is unchecked, as are the density, the permittivity and the bonds.", "properties": {}}, "caveats": ["The barriers rest on the dipoles of the film's faces, which the potential and the assumed amount of hydrogen set, and the standard errors leave that out. The potential feels no long-range field, and nothing keeps a film unpolarised. So a stack's barriers are for the film's middle, between faces whose own can differ by 2 eV. An insulator that is grown on a sheet may meet it quite differently, and its screening of the sheet's gap isn't included.", "A stack has a gap if r²SCAN gives it over 0.3 eV at its one k-point. The others are averaged in, and the mean is unsound if they are the majority.", "By our own rule, a cell is partly crystallised if its cations' strongest Bragg peak is over half a perfect crystal's. Glassy ones have 0.15 to 0.4 of it, and some lie between.", "The hybrid's gaps of these glasses can miss those of real films by about 2 eV either way. Silica's is 9.9 eV against a measured 8.9 (Afanas'ev and Stesmans, 2000).", "The quick quench leaves defects in some films, such as molecules of water, or silicon with under four anions."], "against_photoemission": "This very pair wasn't compared. In the check's HfO₂ on multilayer MoS₂, the barrier for holes is 0.19 eV above the median of 2 series of measurements (whose values span 0.2 eV). This design may miss by another amount.", "this_stack": {"electron_barrier_ev": 2.074, "hole_barrier_ev": 1.594, "r2scan_gap_at_one_k_point_ev": 2.118}, "mean_of_all_stacks": {"electron_barrier_ev": 1.835, "hole_barrier_ev": 1.841, "percent_with_a_gap": 100.0}, "partly_crystallised": false, "strongest_bragg_peak_of_the_cations": 0.364, "closest_pair_across_without_hydrogen": {"atoms": "S–O", "angstrom": 3.01}, "hydrogens_on_no_anion": 0, "oxygens_with_two_or_more_hydrogens": 1, "quench_ps": 13.8, "structure_from_learned_potential": {"lattice_angstrom": [[11.0, 0.0, 0.0], [-5.5, 9.526, 0.0], [0.0, 0.0, 24.274]], "sites_fractional": [["Mo", 0.1641, 0.6768, 0.0655], ["S", 0.8304, 0.3431, 0.0021], ["S", 0.8302, 0.3424, 0.1301], ["Mo", 0.3311, 0.0095, 0.0657], ["S", 0.997, 0.6764, 0.0017], ["S", 0.9982, 0.6769, 0.1299], ["Mo", 0.1628, 0.1753, 0.0666], ["S", 0.8315, 0.8449, 0.0019], ["S", 0.8299, 0.843, 0.1297], ["Mo", 0.329, 0.5084, 0.0654], ["S", 0.9963, 0.176, 0.0022], ["S", 0.9959, 0.1762, 0.1302], ["Mo", 0.4975, 0.8437, 0.0651], ["S", 0.163, 0.5099, 0.0016], ["S", 0.1642, 0.5107, 0.1296], ["Mo", 0.4979, 0.342, 0.0662], ["S", 0.1641, 0.0103, 0.0022], ["S", 0.1636, 0.0086, 0.13], ["Mo", 0.6655, 0.6765, 0.0653], ["S", 0.3299, 0.3409, 0.0027], ["S", 0.3305, 0.3434, 0.13], ["Mo", 0.8293, 0.0094, 0.0659], ["S", 0.4974, 0.6754, 0.0015], ["S", 0.4974, 0.6747, 0.1278], ["Mo", 0.664, 0.1757, 0.0656], ["S", 0.3305, 0.8432, 0.0011], ["S", 0.3304, 0.8429, 0.1294], ["Mo", 0.8311, 0.5096, 0.0662], ["S", 0.4977, 0.1764, 0.0016], ["S", 0.4985, 0.1758, 0.1299], ["Mo", 0.9969, 0.8428, 0.0658], ["S", 0.6639, 0.5092, 0.0022], ["S", 0.6644, 0.5101, 0.13], ["Mo", 0.9969, 0.3432, 0.066], ["S", 0.6645, 0.01, 0.0011], ["S", 0.6632, 0.0095, 0.1297], ["O", 0.3751, 0.8417, 0.7848], ["O", 0.6807, 0.4474, 0.78], ["Hf", 0.138, 0.1664, 0.5134], ["O", 0.9362, 0.7417, 0.4824], ["Hf", 0.3791, 0.7427, 0.4364], ["Hf", 0.856, 0.2625, 0.5249], ["Ta", 0.804, 0.5407, 0.3234], ["O", 0.4886, 0.4545, 0.4157], ["O", 0.2701, 0.2334, 0.3583], ["O", 0.38, 0.5303, 0.5673], ["O", 0.3312, 0.1568, 0.245], ["O", 0.647, 0.368, 0.6495], ["Hf", 0.7307, 0.3042, 0.8173], ["O", 0.465, 0.486, 0.3048], ["O", 0.6552, 0.4016, 0.2821], ["Hf", 0.8417, 0.7672, 0.5433], ["O", 0.6452, 0.2025, 0.7373], ["O", 0.8748, 0.7044, 0.2808], ["O", 0.771, 0.6252, 0.6803], ["O", 0.9742, 0.1892, 0.558], ["O", 0.2168, 0.2376, 0.594], ["Hf", 0.4958, 0.1456, 0.6697], ["O", 0.4632, 0.4606, 0.8821], ["O", 0.8524, 0.9137, 0.6613], ["O", 0.6985, 0.4257, 0.8779], ["O", 0.2942, 0.2064, 0.8081], ["O", 0.7757, 0.9026, 0.5191], ["O", 0.6047, 0.1164, 0.8465], ["Hf", 0.8847, 0.8594, 0.3326], ["Hf", 0.6546, 0.1591, 0.3818], ["O", 0.7653, 0.3769, 0.3822], ["Ta", 0.9029, 0.8139, 0.7138], ["O", 0.56, 0.9349, 0.3988], ["O", 0.0395, 0.764, 0.7308], ["O", 0.0876, 0.9288, 0.8724], ["O", 0.4535, 0.5205, 0.6732], ["Ta", 0.5406, 0.6119, 0.3624], ["O", 0.1557, 0.4558, 0.6417], ["O", 0.9593, 0.4069, 0.4648], ["Hf", 0.6499, 0.5665, 0.8407], ["O", 0.7843, 0.7466, 0.7776], ["O", 0.5518, 0.7778, 0.8679], ["O", 0.1498, 0.2411, 0.6943], ["Hf", 0.471, 0.5315, 0.4954], ["O", 0.3192, 0.8599, 0.3143], ["Hf", 0.1152, 0.8538, 0.4453], ["O", 0.4154, 0.2669, 0.7018], ["O", 0.3485, 0.313, 0.4981], ["Hf", 0.5275, 0.8724, 0.3095], ["O", 0.8641, 0.4198, 0.5724], ["Ta", 0.843, 0.5075, 0.6334], ["O", 0.5799, 0.7219, 0.4415], ["Hf", 0.3808, 0.2325, 0.4264], ["O", 0.8868, 0.057, 0.8612], ["O", 0.0139, 0.9844, 0.7642], ["O", 0.4851, 0.1355, 0.4644], ["O", 0.3305, 0.0123, 0.7175], ["Hf", 0.5494, 0.9244, 0.8221], ["O", 0.2166, 0.761, 0.4166], ["O", 0.1568, 0.3652, 0.7917], ["Ta", 0.4697, 0.0329, 0.528], ["O", 0.8894, 0.349, 0.8702], ["O", 0.7833, 0.7271, 0.8841], ["O", 0.9888, 0.0535, 0.3075], ["O", 0.2014, 0.0649, 0.4566], ["O", 0.1797, 0.3309, 0.8893], ["Hf", 0.2183, 0.1126, 0.7305], ["O", 0.6894, 0.9586, 0.7629], ["O", 0.4796, 0.5061, 0.7797], ["Hf", 0.1669, 0.8874, 0.5987], ["Hf", 0.0637, 0.1986, 0.3674], ["O", 0.8439, 0.9505, 0.4037], ["Hf", 0.5797, 0.4666, 0.7104], ["O", 0.9848, 0.5579, 0.3372], ["O", 0.1681, 0.5811, 0.7415], ["Hf", 0.9121, 0.8975, 0.841], ["O", 0.734, 0.6305, 0.3705], ["O", 0.8719, 0.2214, 0.3655], ["O", 0.9256, 0.46, 0.6863], ["O", 0.6562, 0.6023, 0.536], ["Hf", 0.445, 0.2932, 0.3009], ["O", 0.8847, 0.2588, 0.7719], ["O", 0.5942, 0.0286, 0.6611], ["Ta", 0.7363, 0.1028, 0.7126], ["Hf", 0.0628, 0.3893, 0.7163], ["O", 0.623, 0.0776, 0.3084], ["Hf", 0.0123, 0.1015, 0.631], ["O", 0.7475, 0.124, 0.4602], ["O", 0.2479, 0.8929, 0.5228], ["O", 0.0398, 0.979, 0.5598], ["O", 0.0567, 0.2015, 0.4487], ["O", 0.04, 0.8638, 0.3739], ["O", 0.6505, 0.1502, 0.555], ["O", 0.316, 0.5642, 0.4687], ["O", 0.111, 0.9877, 0.6624], ["O", 0.4087, 0.6815, 0.3578], ["O", 0.9009, 0.1885, 0.6686], ["O", 0.953, 0.7086, 0.6011], ["Hf", 0.2264, 0.7762, 0.7255], ["O", 0.6622, 0.7923, 0.322], ["Ta", 0.7096, 0.9313, 0.4528], ["O", 0.4937, 0.824, 0.2331], ["Ta", 0.9692, 0.4141, 0.3875], ["O", 0.126, 0.4032, 0.3621], ["Ta", 0.2993, 0.4224, 0.6268], ["Hf", 0.988, 0.2578, 0.8458], ["O", 0.4907, 0.8824, 0.502], ["O", 0.4904, 0.2017, 0.3632], ["O", 0.2317, 0.7862, 0.6443], ["Ta", 0.3274, 0.382, 0.8261], ["O", 0.3865, 0.0651, 0.5978], ["H", 0.2308, 0.1122, 0.2412], ["H", 0.4906, 0.7596, 0.2058], ["H", 0.2971, 0.9237, 0.2956], ["H", 0.2524, 0.8139, 0.3449], ["H", 0.7362, 0.435, 0.9144], ["H", 0.1806, 0.0054, 0.8654], ["H", 0.2077, 0.328, 0.9269], ["H", 0.5903, 0.7791, 0.9035]]}, "structure_after_r2scan": {"lattice_angstrom": [[11.0, 0.0, 0.0], [-5.5, 9.526, 0.0], [0.0, 0.0, 24.274]], "sites_fractional": [["Mo", 0.1449, 0.678, 0.066], ["S", 0.8113, 0.3446, 0.0022], ["S", 0.8115, 0.3441, 0.1309], ["Mo", 0.3118, 0.0115, 0.0665], ["S", 0.9779, 0.678, 0.0018], ["S", 0.9789, 0.6779, 0.1308], ["Mo", 0.1441, 0.1769, 0.0671], ["S", 0.8124, 0.8456, 0.002], ["S", 0.8111, 0.844, 0.1309], ["Mo", 0.3106, 0.5102, 0.0655], ["S", 0.9773, 0.1771, 0.0023], ["S", 0.9772, 0.1777, 0.131], ["Mo", 0.4781, 0.8447, 0.0659], ["S", 0.1439, 0.5109, 0.0014], ["S", 0.1453, 0.5114, 0.1304], ["Mo", 0.479, 0.3441, 0.0666], ["S", 0.1449, 0.0114, 0.0023], ["S", 0.1445, 0.0102, 0.131], ["Mo", 0.6459, 0.6779, 0.0659], ["S", 0.3113, 0.3423, 0.003], ["S", 0.3118, 0.345, 0.1307], ["Mo", 0.8108, 0.0106, 0.0665], ["S", 0.4787, 0.678, 0.0013], ["S", 0.4777, 0.676, 0.1288], ["Mo", 0.6449, 0.1774, 0.0661], ["S", 0.3114, 0.8452, 0.0017], ["S", 0.3117, 0.8444, 0.1305], ["Mo", 0.8121, 0.5114, 0.0667], ["S", 0.4784, 0.1777, 0.0018], ["S", 0.4796, 0.1777, 0.1307], ["Mo", 0.9781, 0.8443, 0.0664], ["S", 0.6456, 0.5111, 0.0023], ["S", 0.6454, 0.5116, 0.131], ["Mo", 0.9781, 0.3447, 0.0663], ["S", 0.6451, 0.0109, 0.0016], ["S", 0.6438, 0.0103, 0.1307], ["O", 0.4007, 0.8479, 0.7814], ["O", 0.6888, 0.4569, 0.7809], ["Hf", 0.1524, 0.17, 0.5139], ["O", 0.946, 0.7556, 0.4932], ["Hf", 0.3826, 0.7391, 0.4414], ["Hf", 0.8677, 0.2655, 0.5221], ["Ta", 0.8075, 0.5386, 0.3218], ["O", 0.495, 0.4526, 0.4186], ["O", 0.2772, 0.2329, 0.3584], ["O", 0.3928, 0.4987, 0.5731], ["O", 0.3318, 0.1661, 0.2429], ["O", 0.6526, 0.3724, 0.6476], ["Hf", 0.7301, 0.3046, 0.8171], ["O", 0.4702, 0.4864, 0.3075], ["O", 0.6587, 0.4004, 0.2806], ["Hf", 0.8471, 0.7836, 0.5545], ["O", 0.6503, 0.2174, 0.7352], ["O", 0.8757, 0.7043, 0.2806], ["O", 0.7821, 0.6238, 0.6792], ["O", 0.9856, 0.1938, 0.5565], ["O", 0.221, 0.2311, 0.596], ["Hf", 0.5013, 0.1563, 0.6674], ["O", 0.4609, 0.4648, 0.8833], ["O", 0.8627, 0.8939, 0.6439], ["O", 0.6797, 0.4097, 0.8781], ["O", 0.3007, 0.2104, 0.8064], ["O", 0.7832, 0.9123, 0.5218], ["O", 0.6175, 0.1092, 0.8422], ["Hf", 0.8886, 0.8558, 0.3347], ["Hf", 0.6598, 0.1562, 0.3814], ["O", 0.7725, 0.3752, 0.3801], ["Ta", 0.9175, 0.8164, 0.7075], ["O", 0.5624, 0.9316, 0.4009], ["O", 0.0538, 0.7733, 0.7314], ["O", 0.0983, 0.9482, 0.8631], ["O", 0.4817, 0.5486, 0.676], ["Ta", 0.5469, 0.6087, 0.3662], ["O", 0.1873, 0.4645, 0.6461], ["O", 0.9693, 0.4095, 0.4623], ["Hf", 0.6502, 0.5688, 0.8414], ["O", 0.7931, 0.7526, 0.7709], ["O", 0.5802, 0.7588, 0.8565], ["O", 0.1533, 0.2441, 0.6954], ["Hf", 0.4828, 0.5274, 0.4999], ["O", 0.3209, 0.859, 0.3241], ["Hf", 0.1155, 0.8468, 0.4497], ["O", 0.4083, 0.2825, 0.6897], ["O", 0.3615, 0.3073, 0.4991], ["Hf", 0.5266, 0.8638, 0.3134], ["O", 0.8705, 0.4216, 0.569], ["Ta", 0.8504, 0.5087, 0.6302], ["O", 0.5893, 0.7213, 0.4444], ["Hf", 0.3863, 0.228, 0.4258], ["O", 0.8739, 0.0495, 0.8537], ["O", 0.0117, 0.9912, 0.7572], ["O", 0.4954, 0.1343, 0.463], ["O", 0.3443, 0.0294, 0.7195], ["Hf", 0.5743, 0.9215, 0.818], ["O", 0.2107, 0.7427, 0.4228], ["O", 0.1593, 0.3711, 0.7921], ["Ta", 0.4808, 0.0369, 0.528], ["O", 0.8896, 0.348, 0.8691], ["O", 0.8065, 0.7233, 0.8791], ["O", 0.9985, 0.0479, 0.3089], ["O", 0.2085, 0.0606, 0.4567], ["O", 0.1704, 0.3129, 0.8883], ["Hf", 0.2213, 0.1167, 0.7304], ["O", 0.7006, 0.9631, 0.7541], ["O", 0.4799, 0.5002, 0.7798], ["Hf", 0.1778, 0.8904, 0.5979], ["Hf", 0.0676, 0.1971, 0.3678], ["O", 0.8506, 0.9522, 0.405], ["Hf", 0.5917, 0.4748, 0.7101], ["O", 0.9902, 0.5571, 0.3333], ["O", 0.1711, 0.59, 0.7414], ["Hf", 0.9137, 0.897, 0.8347], ["O", 0.7386, 0.6245, 0.3717], ["O", 0.8788, 0.2208, 0.3646], ["O", 0.9325, 0.4569, 0.6821], ["O", 0.6691, 0.6127, 0.5415], ["Hf", 0.448, 0.2935, 0.3007], ["O", 0.8877, 0.2636, 0.7695], ["O", 0.6005, 0.0433, 0.6585], ["Ta", 0.7437, 0.1172, 0.71], ["Hf", 0.0735, 0.3991, 0.7153], ["O", 0.6259, 0.0684, 0.309], ["Hf", 0.0204, 0.1039, 0.6283], ["O", 0.7564, 0.1253, 0.459], ["O", 0.2585, 0.8917, 0.5234], ["O", 0.0555, 0.9854, 0.5598], ["O", 0.0709, 0.2047, 0.4485], ["O", 0.0352, 0.8476, 0.378], ["O", 0.6623, 0.1551, 0.5534], ["O", 0.331, 0.5681, 0.4785], ["O", 0.1186, 0.9889, 0.6628], ["O", 0.4117, 0.6752, 0.3636], ["O", 0.9063, 0.1863, 0.6665], ["O", 0.9696, 0.7127, 0.6054], ["Hf", 0.2432, 0.7876, 0.7258], ["O", 0.6652, 0.7895, 0.3247], ["Ta", 0.7146, 0.9301, 0.4543], ["O", 0.4732, 0.8012, 0.2383], ["Ta", 0.9771, 0.4162, 0.3849], ["O", 0.1326, 0.4023, 0.3603], ["Ta", 0.3203, 0.4104, 0.6376], ["Hf", 0.9844, 0.2543, 0.8435], ["O", 0.5028, 0.8857, 0.5038], ["O", 0.4986, 0.2031, 0.3621], ["O", 0.2533, 0.8017, 0.6456], ["Ta", 0.3276, 0.3832, 0.8268], ["O", 0.3951, 0.0727, 0.5958], ["H", 0.2309, 0.1186, 0.2409], ["H", 0.4468, 0.717, 0.218], ["H", 0.2806, 0.8888, 0.2956], ["H", 0.2465, 0.797, 0.35], ["H", 0.707, 0.4106, 0.9159], ["H", 0.1893, 0.0301, 0.8587], ["H", 0.1948, 0.3057, 0.926], ["H", 0.5783, 0.7496, 0.8962]]}, "definitions": "The barrier for holes is the channel's valence edge less the insulator's, and that for electrons is the insulator's conduction edge less the channel's. By our own rule, the glass's valence edge passes over one filled level for every 20 anions, which in oxides usually puts it 0.2 to 0.7 eV under the highest, and with nitrogen can put it further. Its conduction edge passes over up to as many empty levels that are spread over fewer than ten atoms.", "run_times": ["r²SCAN and HSE06 on the channel in our DFT code, 2 runs (3 to 12 atoms): 8 to 30 s each on 16 vCPUs (AMD EPYC, Intel Xeon).", "melt, quench and vibrations of the glass with PET-MAD, 6 runs (104 atoms): 1,465 to 3,469 s each on 4 vCPUs (AMD EPYC, Intel Xeon).", "r²SCAN relaxation of the glass in our DFT code, 6 runs (104 atoms): 164 to 480 s each on 16 vCPUs (AMD EPYC).", "levels of the glass in our DFT code, once with HSE06 and twice with dielectric-dependent PBE0, 6 runs (104 atoms): 425 to 805 s each on 16 vCPUs (AMD EPYC, Intel Xeon).", "melt and quench of the film with PET-MAD, 16 runs (119 atoms): 692 to 2,290 s each on 4 vCPUs (AMD EPYC, Intel Xeon).", "relaxation of the sheet on the film with PET-MAD and D3, 16 runs (155 atoms): 461 to 688 s each on 4 vCPUs (AMD EPYC).", "r²SCAN+rVV10 relaxation of the stack in our DFT code, 16 runs (155 atoms): 71 to 231 s each on 16 vCPUs (AMD EPYC, Intel Xeon)."]}